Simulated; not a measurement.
{"formula": "BaIn5", "space_group": "Cmmm", "property": "optical response and colour of a metal", "method": {"name": "r²SCAN", "program": "dft", "known_error": "In our tests on 21 metals, its reflectance near 633 nm missed the measured one by 4 percentage points in the median, but by 19 to 28 in copper, TiN and AuAl₂, and in an earlier test by 38 in VN."}, "notes": ["The spectrum is that of independent particles, without local fields or spin–orbit coupling. The free electrons' damping isn't calculated, but taken as 0.1 eV. The transitions between bands are smeared by 0.1 eV, and their lifetimes, which would smooth peaks and dips, are left out.", "A reflectance is a flat surface's at normal incidence, and the colour is that of its mirror reflection in daylight. They and ε are means over polarisations. The film is free-standing and has that mean ε, and the sunlight is AM1.5G. The sphere is far smaller than the wavelength, and a value for a range is a mean over photon energy. The dip is the lowest clear local minimum from 390 to 750 nm, and its place is only rough.", "The lowest plasmon is taken as the first energy at which ε₁ rises through zero with an ε₂ under 2, or under 5 if that zero is sharp. The strongest peak of energy loss can lie far higher. Over 8 eV ε₁ often grazes zero, so the plasmon can be many eV wide, and another zero could have counted. Its energy hasn't been tested against measurement."], "caution": "The crystal's structure or ground state is in some doubt; see the notes after the results.", "structure": {"cell": {"a": 4.91, "b": 13.974, "c": 5.148}, "sites": [["Ba", "2a", 0, 0, 0], ["In", "2c", 0.5, 0, 0.5], ["In", "4i", 0, 0.3154, 0], ["In", "4j", 0, 0.1755, 0.5]], "relaxed_in": "r²SCAN", "starting_structure": "a guess, made by putting other elements into a known structure and scaling its cell"}, "values": {"unscreened_plasma_energy_of_free_electrons_eV": 5.14, "least_unscreened_plasma_energy_over_polarisations_eV": 4.04, "polarisation_of_plasmon_and_onset": "along c", "lowest_plasmon_eV": 10.66, "interband_onset_eV": null, "reflectance_percent": {"450 nm": 71, "550 nm": 77, "633 nm": 79, "650 nm": 79}, "permittivity_at_633_nm": {"ε1": -25, "ε2": 21}, "dip_in_reflectance": {"wavelength_nm": 440, "reflectance_percent": 70}, "interband_ε2": {"0.5 eV": 107, "0.75 eV": 71, "1 eV": 60, "1.25 eV": 47, "1.5 eV": 48, "2 eV": 20, "3 eV": 11, "5 eV": 2.9}, "plasmonic_quality_−ε1/ε2_at_633_nm": 1.2, "colour_CIELAB": {"L*": 90, "a*": -1, "b*": 4, "C*": 4}, "sunlight_absorbed_by_an_opaque_piece_percent": 23, "daylight_through_a_10_nm_film_percent": 20, "width_of_hyperbolic_range_eV": 0.0, "absorption_of_a_small_sphere_in_water_um2_per_um3": {"400 to 700 nm": 11, "700 to 1350 nm": 2.4}, "mean_interband_ε2_from_800_to_2500_nm": 62}, "ground_state": {"method": "r²SCAN", "program": "dft", "energy_above_hull_meV_per_atom": 149, "magnetic_order": "none"}, "notes_on_the_results": {"notes": ["The free electrons' plasma energy is 5.14 eV (5.6 along a, 4.0 along b and 5.6 along c). The plasmon is given for light polarised along c, where the crystal conducts best. With the transitions between bands, the lowest plasmon lies at 10.66 eV, where that polarisation's ε₁ rises through zero and ε₂, with the free electrons' part, is 0.21.", "For light polarised along c, the ε₂ of the transitions between bands is already over 1 at 0.3 eV, the lowest energy that is looked at, so no onset is given. A clear window, in which it stays under 1 just above the plasmon, is looked for only where the plasmon lies under 5 eV.", "At 633 nm, depending on the polarisation, it reflects 81% along a, 74% along b and 82% along c, a contrast of 8 points.", "The absorption of a small sphere of it in water has no strong, clear peak between 0.5 and 5 eV, but rises to 171 μm² per μm³ by 5 eV. The sphere's plasmon needs ε₁ near −3.5 and a small ε₂.", "The remaining notes are on the crystal's structure and ground state.", "Another structure of this formula, one from Alexandria in space group P6/mmm, lies 69 meV per atom below the crystal."]}, "run_times": {"this_property": ["r²SCAN single point with independent-particle optics (6 atoms, 420 k-points, 210-point k-mesh for the optics, 92 bands, k·p interpolation between the k-points): 80 s on 4 vCPUs (Intel Xeon)."]}}